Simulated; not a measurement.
{"series": "Ions by the loss of X from RuCp(CO)X, in the gas", "what_changes": "the ligand X", "about": "These values are gathered from the members' own records, and the series may have further members that aren't given here. A pair of members is compared in the methods that have both. The methods disagree on it if two put it in opposite orders, each by more than any stated margin, and it's otherwise too close to tell if one is within that margin. Signs are counted likewise. A percentage is null where the mean size is within the margin. Agreement between methods doesn't show that they're right.", "quantities": [{"quantity": "the threshold at 0 K of dissociative attachment, with the electron on what is lost, in eV", "methods_and_checks": ["A threshold is the least energy that an electron has to bring for the parts at rest, with no barrier or resonance calculated, and a negative one means that the step gives out energy. Single points in PySCF, in a triple-zeta basis with diffuse functions (quadruple zeta for CCSD(T)), on ωB97X-D3(BJ) structures, with a shared spin–orbit shift and, unless the value is vertical, zero-point energy. A member may never have been made. Each ion has the lowest form that any start reached. Other isomers weren't searched for, and may lie lower. Thresholds of attachment aren't checked against measurements."], "members": [{"member": "e⁻ + RuCp(allyl)(CO) → RuCp(CO) + allyl⁻ (X = allyl, allyl)", "ωB97M-V": 3.08, "PBE0-D3(BJ)": 3.13, "r²SCAN-D4": 3.11, "B2GP-PLYP-D3(BJ)": 3.5}, {"member": "e⁻ + RuCpH(CO) → RuCp(CO) + H⁻ (X = H)", "ωB97M-V": 2.22, "PBE0-D3(BJ)": 2.3, "r²SCAN-D4": 2.31, "B2GP-PLYP-D3(BJ)": 2.51, "CCSD(T)": 2.34}, {"member": "e⁻ + RuCpMe(CO) → RuCp(CO) + CH3⁻ (X = Me)", "ωB97M-V": 2.44, "PBE0-D3(BJ)": 2.52, "r²SCAN-D4": 2.52, "B2GP-PLYP-D3(BJ)": 2.65}, {"member": "e⁻ + RuCpEt(CO) → RuCp(CO) + C2H5⁻ (X = Et)", "note": "RuCpEt(CO) has 1 further Ru–C contact at a bonding distance (2.25 Å) and 1 further Ru–H contact at a bonding distance (1.74 Å).", "ωB97M-V": 3.2, "PBE0-D3(BJ)": 3.31, "r²SCAN-D4": 3.29, "B2GP-PLYP-D3(BJ)": 3.53}, {"member": "e⁻ + RuCp(SiH3)(CO) → RuCp(CO) + SiH3⁻ (X = SiH3, silyl)", "note": "RuCp(SiH3)(CO) has 1 further Ru–H contact at a bonding distance (1.66 Å).", "ωB97M-V": 2.02, "PBE0-D3(BJ)": 2.08, "r²SCAN-D4": 2.12, "B2GP-PLYP-D3(BJ)": 2.59}, {"member": "e⁻ + RuCpCl(CO) → RuCp(CO) + Cl⁻ (X = Cl)", "ωB97M-V": 0.46, "PBE0-D3(BJ)": 0.51, "r²SCAN-D4": 0.57, "B2GP-PLYP-D3(BJ)": 0.66}], "agreement": {"margin": 0.05, "all methods": {"on_each_member's_sign": {"agree": 6, "disagree": 0}, "on_each_pair's_order": {"agree": 13, "disagree": 1, "too_close_to_tell": 1}}, "PBE0-D3(BJ) against ωB97M-V": {"on_each_member's_sign": {"agree": 6, "disagree": 0}, "on_each_pair's_order": {"agree": 15, "disagree": 0}, "mean_difference": 0.0717, "mean_absolute_difference_as_percent_of_the_mean_size": 3.2, "mean_absolute_difference_in_changes_between_members_as_percent_of_their_mean_size": 2.4}, "r²SCAN-D4 against ωB97M-V": {"on_each_member's_sign": {"agree": 6, "disagree": 0}, "on_each_pair's_order": {"agree": 15, "disagree": 0}, "mean_difference": 0.0833, "mean_absolute_difference_as_percent_of_the_mean_size": 3.7, "mean_absolute_difference_in_changes_between_members_as_percent_of_their_mean_size": 2.7}, "B2GP-PLYP-D3(BJ) against ωB97M-V": {"on_each_member's_sign": {"agree": 6, "disagree": 0}, "on_each_pair's_order": {"agree": 13, "disagree": 1, "too_close_to_tell": 1}, "mean_difference": 0.337, "mean_absolute_difference_as_percent_of_the_mean_size": 15.1, "mean_absolute_difference_in_changes_between_members_as_percent_of_their_mean_size": 14.7}}}, {"quantity": "the threshold at 0 K of dissociative ionisation, in eV", "methods_and_checks": ["A threshold is the least energy that an electron has to bring for the parts at rest, with no barrier or resonance calculated, and a negative one means that the step gives out energy. Single points in PySCF, in a triple-zeta basis with diffuse functions (quadruple zeta for CCSD(T)), on ωB97X-D3(BJ) structures, with a shared spin–orbit shift and, unless the value is vertical, zero-point energy. A member may never have been made. Each ion has the lowest form that any start reached. Other isomers weren't searched for, and may lie lower. The check that follows covers only the members that are marked as within it. On 16 measured thresholds of dissociative ionisation (of halomethanes, three hydrides and three carbonyls), ωB97M-V is off by a mean of 0.25 eV (2.1%), which passes the limit of 3% that was set beforehand, as do its trends."], "members": [{"member": "e⁻ + RuCp(allyl)(CO) → RuCp(CO)⁺ + allyl + 2 e⁻ (X = allyl, allyl)", "ωB97M-V": 9.96, "PBE0-D3(BJ)": 10.03, "r²SCAN-D4": 10.03, "B2GP-PLYP-D3(BJ)": 10.33}, {"member": "e⁻ + RuCpH(CO) → RuCp(CO)⁺ + H + 2 e⁻ (X = H)", "ωB97M-V": 9.37, "PBE0-D3(BJ)": 9.39, "r²SCAN-D4": 9.57, "B2GP-PLYP-D3(BJ)": 9.39, "CCSD(T)": 9.43}, {"member": "e⁻ + RuCpMe(CO) → RuCp(CO)⁺ + CH3 + 2 e⁻ (X = Me)", "ωB97M-V": 8.88, "PBE0-D3(BJ)": 8.94, "r²SCAN-D4": 8.98, "B2GP-PLYP-D3(BJ)": 8.97}, {"member": "e⁻ + RuCpEt(CO) → RuCp(CO)⁺ + C2H5 + 2 e⁻ (X = Et)", "note": "RuCpEt(CO) has 1 further Ru–C contact at a bonding distance (2.25 Å) and 1 further Ru–H contact at a bonding distance (1.74 Å).", "ωB97M-V": 9.35, "PBE0-D3(BJ)": 9.42, "r²SCAN-D4": 9.44, "B2GP-PLYP-D3(BJ)": 9.55}, {"member": "e⁻ + RuCp(SiH3)(CO) → RuCp(CO)⁺ + SiH3 + 2 e⁻ (X = SiH3, silyl)", "note": "RuCp(SiH3)(CO) has 1 further Ru–H contact at a bonding distance (1.66 Å).", "ωB97M-V": 9.86, "PBE0-D3(BJ)": 9.9, "r²SCAN-D4": 9.98, "B2GP-PLYP-D3(BJ)": 10.2}, {"member": "e⁻ + RuCpCl(CO) → RuCp(CO)⁺ + Cl + 2 e⁻ (X = Cl)", "ωB97M-V": 10.44, "PBE0-D3(BJ)": 10.53, "r²SCAN-D4": 10.73, "B2GP-PLYP-D3(BJ)": 10.53}], "agreement": {"margin": 0.05, "all methods": {"on_each_member's_sign": {"agree": 6, "disagree": 0}, "on_each_pair's_order": {"agree": 13, "disagree": 1, "too_close_to_tell": 1}}, "PBE0-D3(BJ) against ωB97M-V": {"on_each_member's_sign": {"agree": 6, "disagree": 0}, "on_each_pair's_order": {"agree": 14, "disagree": 0, "too_close_to_tell": 1}, "mean_difference": 0.0583, "mean_absolute_difference_as_percent_of_the_mean_size": 0.6, "mean_absolute_difference_in_changes_between_members_as_percent_of_their_mean_size": 4.4}, "r²SCAN-D4 against ωB97M-V": {"on_each_member's_sign": {"agree": 6, "disagree": 0}, "on_each_pair's_order": {"agree": 13, "disagree": 0, "too_close_to_tell": 2}, "mean_difference": 0.145, "mean_absolute_difference_as_percent_of_the_mean_size": 1.5, "mean_absolute_difference_in_changes_between_members_as_percent_of_their_mean_size": 14.3}, "B2GP-PLYP-D3(BJ) against ωB97M-V": {"on_each_member's_sign": {"agree": 6, "disagree": 0}, "on_each_pair's_order": {"agree": 14, "disagree": 0, "too_close_to_tell": 1}, "mean_difference": 0.185, "mean_absolute_difference_as_percent_of_the_mean_size": 1.9, "mean_absolute_difference_in_changes_between_members_as_percent_of_their_mean_size": 25.8}}}, {"quantity": "the threshold at 0 K of dissociative attachment, with the electron on what remains, in eV", "methods_and_checks": ["A threshold is the least energy that an electron has to bring for the parts at rest, with no barrier or resonance calculated, and a negative one means that the step gives out energy. Single points in PySCF, in a triple-zeta basis with diffuse functions (quadruple zeta for CCSD(T)), on ωB97X-D3(BJ) structures, with a shared spin–orbit shift and, unless the value is vertical, zero-point energy. A member may never have been made. Each ion has the lowest form that any start reached. Other isomers weren't searched for, and may lie lower. Thresholds of attachment aren't checked against measurements."], "members": [{"member": "e⁻ + RuCp(allyl)(CO) → RuCp(CO)⁻ + allyl (X = allyl, allyl)", "ωB97M-V": 2.47, "PBE0-D3(BJ)": 2.33, "r²SCAN-D4": 2.11, "B2GP-PLYP-D3(BJ)": 2.57}, {"member": "e⁻ + RuCpH(CO) → RuCp(CO)⁻ + H (X = H)", "ωB97M-V": 1.89, "PBE0-D3(BJ)": 1.68, "r²SCAN-D4": 1.65, "B2GP-PLYP-D3(BJ)": 1.63, "CCSD(T)": 1.77}, {"member": "e⁻ + RuCpMe(CO) → RuCp(CO)⁻ + CH3 (X = Me)", "ωB97M-V": 1.4, "PBE0-D3(BJ)": 1.24, "r²SCAN-D4": 1.06, "B2GP-PLYP-D3(BJ)": 1.21}, {"member": "e⁻ + RuCpEt(CO) → RuCp(CO)⁻ + C2H5 (X = Et)", "note": "RuCpEt(CO) has 1 further Ru–C contact at a bonding distance (2.25 Å) and 1 further Ru–H contact at a bonding distance (1.74 Å).", "ωB97M-V": 1.86, "PBE0-D3(BJ)": 1.71, "r²SCAN-D4": 1.52, "B2GP-PLYP-D3(BJ)": 1.79}, {"member": "e⁻ + RuCp(SiH3)(CO) → RuCp(CO)⁻ + SiH3 (X = SiH3, silyl)", "note": "RuCp(SiH3)(CO) has 1 further Ru–H contact at a bonding distance (1.66 Å).", "ωB97M-V": 2.38, "PBE0-D3(BJ)": 2.2, "r²SCAN-D4": 2.06, "B2GP-PLYP-D3(BJ)": 2.44}, {"member": "e⁻ + RuCpCl(CO) → RuCp(CO)⁻ + Cl (X = Cl)", "ωB97M-V": 2.95, "PBE0-D3(BJ)": 2.83, "r²SCAN-D4": 2.8, "B2GP-PLYP-D3(BJ)": 2.77}], "agreement": {"margin": 0.05, "all methods": {"on_each_member's_sign": {"agree": 6, "disagree": 0}, "on_each_pair's_order": {"agree": 13, "disagree": 1, "too_close_to_tell": 1}}, "PBE0-D3(BJ) against ωB97M-V": {"on_each_member's_sign": {"agree": 6, "disagree": 0}, "on_each_pair's_order": {"agree": 14, "disagree": 0, "too_close_to_tell": 1}, "mean_difference": -0.16, "mean_absolute_difference_as_percent_of_the_mean_size": 7.4, "mean_absolute_difference_in_changes_between_members_as_percent_of_their_mean_size": 5.8}, "r²SCAN-D4 against ωB97M-V": {"on_each_member's_sign": {"agree": 6, "disagree": 0}, "on_each_pair's_order": {"agree": 13, "disagree": 0, "too_close_to_tell": 2}, "mean_difference": -0.292, "mean_absolute_difference_as_percent_of_the_mean_size": 13.5, "mean_absolute_difference_in_changes_between_members_as_percent_of_their_mean_size": 13.6}, "B2GP-PLYP-D3(BJ) against ωB97M-V": {"on_each_member's_sign": {"agree": 6, "disagree": 0}, "on_each_pair's_order": {"agree": 14, "disagree": 0, "too_close_to_tell": 1}, "mean_difference": -0.09, "mean_absolute_difference_as_percent_of_the_mean_size": 6.6, "mean_absolute_difference_in_changes_between_members_as_percent_of_their_mean_size": 26.4}}}]}